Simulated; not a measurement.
{"formula": "Mn3S4", "space_group": "Fd-3m", "property": "electric field gradients and quadrupole couplings", "method": {"name": "r²SCAN", "program": "dft", "known_error": "In our tests on 74 crystals, none a known magnet or with a U, 83 quadrupole couplings lay typically 10% from the measured ones, but small ones can be far off, and in four salts with nearly degenerate d orbitals Fe's Mössbauer splittings were mostly 1.6 to 3 times too large."}, "notes": ["The gradients are for atoms at rest. Vzz is the tensor's principal value of largest size. A coupling is the size of eQVzz/h, for the isotope's tabulated quadrupole moment Q (Stone, IAEA, INDC(NDS)-0833, 2021). A site's number counts its element's sites in the structure's order.", "The remaining notes are on the crystal's structure and ground state.", "Without a U, r²SCAN can turn an insulating sulfide or selenide with moments into a metal, as r²SCAN did GaV₄S₈ in our tests, though most such metals had no gap in HSE06 either.", "r²SCAN can give a metal moments that are too large, or that the real one lacks, and can choose the wrong order.", "r²SCAN's large moments on Mn made several metals' volumes over 5% too large in our tests."], "caution": "Some of these results are doubtful; see the notes after them.", "structure": {"origin_choice": 2, "cell": {"a": 10.192}, "sites": [["Mn", "8a", 0.125, 0.125, 0.125], ["Mn", "16d", 0.5, 0.5, 0.5], ["S", "32e", 0.2591, 0.2591, 0.2591]], "relaxed_in": "r²SCAN", "starting_structure": "a calculated one from the Alexandria database"}, "values": {"sites": {"Mn1": {"Vzz_1e21_V_per_m2": 0.0}, "Mn2": {"Vzz_1e21_V_per_m2": -0.33, "asymmetry": 0.0, "Vzz_axis": "along ⟨111⟩", "isotope": "55Mn", "quadrupole_coupling_size_MHz": 2.6, "highest_NQR_line_MHz": 0.781}, "S": {"Vzz_1e21_V_per_m2": -0.97, "asymmetry": 0.0, "isotope": "33S", "quadrupole_coupling_size_MHz": 1.64, "highest_NQR_line_MHz": 0.818}}}, "ground_state": {"method": "r²SCAN", "program": "dft", "energy_above_hull_meV_per_atom": 31, "magnetic_order": "ferrimagnetic", "kind_of_order_is_decided_in_this_method": false}, "notes_on_the_results": {"notes": ["By Löwdin's projections, Mn2's d orbitals hold 5.31 electrons, and dxy + dx²−y² − (dxz + dyz)/2 − dz² is −0.01, with z along the axis of Vzz. These counts move charge from anions to cations, so they compare only between sites with like neighbours, and to about 0.03 electron. A positive imbalance makes Vzz more positive, but uneven p orbitals, which aren't counted, often outweigh it.", "At S, a coarser mesh of k-points may change the gradient by up to a quarter, or by 0.04 × 10²¹ V/m² where it is small.", "The gradients are those of the magnetic state, whose order, uneven filling of the orbitals or slight distortion can give a site a gradient or an asymmetry that the structure's symmetry forbids. Where it makes a site's atoms differ, the largest is given. Vzz runs from −0.97 to −0.54 at S. An NQR line leaves out the hyperfine field of that order, which would split it.", "The remaining notes are on the crystal's structure and ground state.", "Another structure of this formula, one built by analogy with a form of V₃S₄, in space group P-1, lies 10 meV per atom below the crystal.", "The magnetic order is undecided, since the lowest states are too close to rank with confidence.", "The Mn ions lie on a symmetry axis and, by a rough count from the net moment, may have their d level partly filled, and no run started from a Jahn–Teller distortion that alternates from ion to ion. So r²SCAN could have missed a gap that needs such a distortion, or an order of the orbitals or charges.", "In its magnetic order, a distortion shifts atoms by up to 0.04 Å, which is averaged out in the structure that is given."]}, "run_times": {"this_property": ["r²SCAN single point with electric field gradients (14 atoms, 9×9×9 k-mesh, spin-polarised): 33 s on 16 vCPUs (Intel Xeon).", "r²SCAN single point with electric field gradients (14 atoms, 7×7×7 k-mesh, spin-polarised): 81 s on 4 vCPUs (Intel Xeon).", "r²SCAN single point (14 atoms, 7×7×7 k-mesh, spin-polarised): 88 s on 4 vCPUs (Intel Xeon).", "Together these used 20 vCPU-minutes."]}}